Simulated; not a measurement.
{"formula": "Y2MnNi3Ga4", "space_group": "P-4m2", "property": "orbital make-up of the electronic states", "method": {"name": "r²SCAN, with Löwdin's projections of the states", "program": "our DFT code", "known_error": "In our tests on 61 crystals, our DFT code and VASP agreed within 0.05 eV on a centre and 1 point on a share nine times in ten, but another choice of orbitals often changes a share by 10 to 60% of itself, and typically moves a centre by 0.1 eV, or by 0.3 for an early metal's d and 0.7 for a metal's p."}, "notes": ["Our DFT code projects the states on free atoms' orbitals, made orthogonal by Löwdin's method, and our own script averages over energy, so counts and shares are approximate.", "A shell's centre is the mean energy of the middle 80% of its filled states, over all its element's atoms, and its marks are the means around their 10% and 90% points. Its count includes its share of the bonds, so a formally empty shell has one too.", "Energies are from the Fermi level, and states are counted down to −12 eV, or −17 for Y 4d, Ga 4s and Ga 4p. A shell may have gaps between its marks, so its centre is a mean and needn't be a level. Weight in a distant band can pull a mark far out, and the centre too.", "Densities of states are of both spins, and are converged to about 5%, except beside narrow peaks and in dips. Those at the Fermi level are averaged over about 0.1 eV, so beside a steep edge they take in its tail.", "The rest of the states lies in shells that aren't named, such as most elements' outer s, or in no orbital, as between the atoms. Most metals' empty p shells aren't projected on, so their neighbours' counts and shares take in part of that weight.", "The d shell of Y is wide enough to take in part of the neighbours' states, so its weight in the filled states and at the Fermi level can be too high.", "The remaining notes are on the crystal's structure and ground state.", "r²SCAN can give a metal moments that are too large, or that the real one lacks, and can choose the wrong order."], "values": {"filled_shells": {"Y 4d": {"electrons_per_atom": 2.1, "centre_eV": -2.42, "lower_mark_eV": -6.7, "upper_mark_eV": -0.3}, "Mn 3d": {"electrons_per_atom": 5.5, "centre_eV": -3.03, "lower_mark_eV": -4.1, "upper_mark_eV": -1.1}, "Ni 3d": {"electrons_per_atom": 8.9, "centre_eV": -1.87, "lower_mark_eV": -3.0, "upper_mark_eV": -0.9}, "Ga 4s": {"electrons_per_atom": 1.2, "centre_eV": -6.75, "lower_mark_eV": -9.0, "upper_mark_eV": -2.8}, "Ga 4p": {"electrons_per_atom": 2.5, "centre_eV": -2.79, "lower_mark_eV": -6.4, "upper_mark_eV": -0.5}}, "states_at_the_fermi_level_per_eV_per_atom": 0.61, "mean_states_per_eV_per_atom_in_ranges_from_the_fermi_level": {"−1.5 to 0 eV": 0.8, "−0.3 to 0 eV": 0.66, "0 to 0.3 eV": 0.6, "0 to 1.5 eV": 0.51}, "shares_at_the_fermi_level_percent": {"Ga 4p": 32, "Ni 3d": 27, "Y 4d": 24, "Mn 3d": 9, "Ga 4s": 2, "the rest": 6}, "states_at_the_fermi_level_per_eV_per_atom_of_its_element": {"Y 4d": 0.75, "Mn 3d": 0.53, "Ni 3d": 0.56, "Ga 4s": 0.033, "Ga 4p": 0.49}}, "structure": {"cell": {"a": 3.996, "c": 10.364}, "sites": [["Y", "2g", 0, 0.5, 0.2609], ["Mn", "1a", 0, 0, 0], ["Ni", "1b", 0.5, 0.5, 0], ["Ni", "2g", 0, 0.5, 0.6287], ["Ga", "1c", 0.5, 0.5, 0.5], ["Ga", "1d", 0, 0, 0.5], ["Ga", "2g", 0, 0.5, 0.855]], "relaxed_in": "r²SCAN", "starting_structure": "a calculated one from the Alexandria database"}, "ground_state": {"method": "r²SCAN", "program": "our DFT code", "energy_above_hull_meV_per_atom": 64, "magnetic_order": "antiferromagnetic"}, "notes_on_the_results": {"notes": ["Within 1.5 eV of the Fermi level the density of states, per eV and atom and averaged over about 0.1 eV, is highest (1.63) at the lower end of that range. Within 1.5 eV of the Fermi level it is lowest (0.37) at +0.80 eV."]}, "run_times": {"this_property": ["Our DFT code, r²SCAN single point with density of states (20 atoms, 180 k-points, 1,071-point k-mesh for the density of states, spin-polarised): 2.9 min on 16 vCPUs (AMD EPYC)."]}}